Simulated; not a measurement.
{"formula": "TaNbPt14", "space_group": "P4/mmm", "property": "electric field gradients and quadrupole couplings", "method": {"name": "r²SCAN", "program": "dft", "known_error": "In our tests on 74 crystals, 83 quadrupole couplings of various elements lay typically 10% from the measured ones, and within 25% four times in five, though small ones can be far off."}, "notes": ["Spin–orbit coupling is left out, which can move the gradients at and beside Ta and Pt. In our tests it moved some heavy elements' by next to nothing, and Bi's in Bi₂Se₃ by over half."], "caution": "Some of these results are doubtful; see the notes after them.", "structure": {"cell": {"a": 5.581, "c": 7.949}, "sites": [["Ta", "1a", 0, 0, 0], ["Nb", "1c", 0.5, 0.5, 0], ["Pt", "1b", 0, 0, 0.5], ["Pt", "1d", 0.5, 0.5, 0.5], ["Pt", "2e", 0, 0.5, 0.5], ["Pt", "2f", 0, 0.5, 0], ["Pt", "8r", 0.2498, 0.2498, 0.242]], "relaxed_in": "r²SCAN", "starting_structure": "a calculated one from the Alexandria database"}, "values": {"sites": null}, "ground_state": {"method": "r²SCAN", "program": "dft", "energy_above_hull_meV_per_atom": 40, "magnetic_order": "none"}, "notes_on_the_results": {"notes": ["The gradients are for atoms at rest. Vzz is the tensor's principal value of largest size, in 10²¹ V/m², and η its asymmetry. A site's number counts its element's sites in the structure's order. None is given as a value, since a gradient at Pt didn't settle.", "The gradient at Pt1 didn't settle, since its Vzz of about −1.11 changes by 1.16 on a coarser mesh of k-points.", "The gradient at Pt2 didn't settle, since its Vzz of about −1.32 changes by 1.19 on a coarser mesh of k-points.", "The gradient at Pt3 didn't settle, since its Vzz of about +2.58 changes by 1.19 on a coarser mesh of k-points.", "At Pt4, Vzz = −10.8 along c and η = 0.18.", "At Pt5, Vzz = −1.97 at right angles to c and η = 0.84. A coarser mesh of k-points changes it by 15%.", "By Löwdin's projections, Pt4's d orbitals hold 8.91 electrons, and dxy + dx²−y² − (dxz + dyz)/2 − dz² is −0.03, with z along the axis of Vzz; Pt5's d orbitals hold 8.93 electrons, and dxy + dx²−y² − (dxz + dyz)/2 − dz² is 0.00, with z along the axis of Vzz. These counts move charge from anions to cations, so they compare only between sites with like neighbours, and to about 0.03 electron. A positive imbalance makes Vzz more positive, but uneven p orbitals, which aren't counted, often outweigh it.", "Vzz at other sites: Ta −5.14, Nb −1.89.", "At another element's site that isn't called unsure, a coarser mesh of k-points may change the gradient by up to a quarter, or by 0.04 × 10²¹ V/m² where it is small."]}, "run_times": {"this_property": ["r²SCAN single point with electric field gradients (16 atoms, 768 k-points, 800 eV cutoff): 1.9 min on 16 vCPUs (Intel Xeon).", "r²SCAN single point with electric field gradients (16 atoms, 392 k-points, 800 eV cutoff): 2.7 min on 4 vCPUs (Intel Xeon).", "r²SCAN single point (16 atoms, 864 k-points): 51 s on 16 vCPUs (Intel Xeon).", "Together these used 55 vCPU-minutes."]}}